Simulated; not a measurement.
{"formula": "YAgSi2", "space_group": "Cmcm", "property": "relaxed structure and formation energy", "method": {"name": "r²SCAN", "program": "dft", "known_error": "On alloys and other crystals with few anions or none in our tests, it missed measured formation enthalpies by 0.05 eV per atom and volumes by 1.5% on average. Its competing phases and elements may have used any of our builds. Put on one zero, their energies agreed within 0.13 meV per atom in nine of ten, but about one magnetic run in fifty ended in another state."}, "notes": ["A learned potential took the relaxation's first steps, and DFT finished it. No distortion of lower symmetry was looked for, except any that an order of spins or orbitals brings, so the crystal may be unstable against one.", "The hull is built from a list of measured and predicted phases of these elements, in the same method. Most of those were relaxed by a learned potential and then loosely by DFT, which in a few left the potential's cell as it was.", "In our tests the cohesive energies of 22 transition metals missed by 0.4 eV per atom on average, and a compound carries its elements' errors in proportion.", "The states at the Fermi level are averaged over about 0.1 eV.", "A label such as Si1 counts that element's sites, in the structure's order.", "The formation energy is relative to hcp Y (ferromagnetic in r²SCAN, unlike the real metal; the moments lower that metal by about 40 meV per Y atom), fcc Ag and diamond Si.", "Our list of phases has no other structure of this formula, so none was compared."], "structure": {"cell": {"a": 4.101, "b": 17.503, "c": 4.162}, "sites": [["Y", "4c", 0, 0.0952, 0.25], ["Ag", "4c", 0, 0.7514, 0.25], ["Si", "4c", 0, 0.3379, 0.25], ["Si", "4c", 0, 0.4683, 0.25]], "relaxed_in": "r²SCAN", "before_relaxation": {"source": "a calculated one from the Alexandria database", "space_group": "Cmcm", "cell": {"a": 4.097, "b": 17.592, "c": 4.195}, "sites": [["Y", "4c", 0, 0.0946, 0.25], ["Ag", "4c", 0, 0.7505, 0.25], ["Si", "4c", 0, 0.3385, 0.25], ["Si", "4c", 0, 0.4688, 0.25]]}}, "values": {"formation_energy_eV_per_atom": -0.492, "energy_above_hull_meV_per_atom": 13, "cohesive_energy_eV_per_atom": 4.57, "band_gap_eV": 0.0, "states_at_fermi_level_per_eV_per_atom": 0.23, "unenhanced_sommerfeld_coefficient_mJ_per_K2_per_mol_of_atoms": 0.54, "density_g_per_cm3": 5.62, "volume_Å3_per_atom": 18.67, "magnetic_order": "none", "dimensions_of_bonding": 3, "is_polar": false, "nearest_neighbours_Å": {"Si–Si": 2.28, "Ag–Si": 2.55, "Y–Si": 3.02}, "neighbours": {"Y": "10 Si (2 at 3.02, 4 at 3.13 and 4 at 3.15 Å) and 4 Ag (2 at 3.40 and 2 at 3.42 Å)", "Ag": "4 Si (2 at 2.55 and 2 at 2.60 Å), 4 Ag at 2.92 Å and 4 Y (2 at 3.40 and 2 at 3.42 Å)", "Si1": "1 Si at 2.28 Å, 4 Ag (2 at 2.55 and 2 at 2.60 Å) and 4 Y at 3.15 Å", "Si2": "3 Si (1 at 2.28 and 2 at 2.36 Å) and 6 Y (2 at 3.02 and 4 at 3.13 Å)"}, "shortest_distances_of_other_pairs_Å": {"Y–Y": 3.93}, "lowest_mixture_of_other_formulas": [{"formula": "Y2AgSi3", "space_group": "Imm2", "share_of_atoms": 0.5, "formation_energy_eV_per_atom": -0.66, "structure_is_by_analogy": true}, {"formula": "YAg2Si2", "space_group": "I4/mmm", "share_of_atoms": 0.417, "formation_energy_eV_per_atom": -0.419, "structure_is_by_analogy": true}, {"formula": "Si", "share_of_atoms": 0.083}], "energy_above_that_mixture_meV_per_atom": 13}, "notes_on_the_results": {"notes": ["The relaxed crystal is itself among the listed phases, one built by analogy with a form of CeAgSi₂.", "No lower state came from starting with parallel spins.", "Its electrons could fill whole bands, but these overlap the next by at least 1.20 eV."]}, "run_times": {"relaxation_and_ground_state": ["The learned potential PET-MAD, first guess at the structure, which DFT may not use (8 atoms): 10 s on 4 vCPUs (AMD EPYC).", "r²SCAN single point, 5 runs (8 atoms): from 10 s (200 k-points, light settings) to 23 s (576 k-points) on 4 vCPUs (AMD EPYC), summing to 81 s.", "r²SCAN relaxation (8 atoms, 270 k-points, 5 steps): 8 s on 16 vCPUs (AMD EPYC).", "r²SCAN single point with band energies (8 atoms, 320 k-points, bands at 254 k-points): 7 s on 16 vCPUs (AMD EPYC).", "Together these used 10 vCPU-minutes."]}}